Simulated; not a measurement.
{"formula": "Ti2RhGa2", "space_group": "P4/mbm", "property": "orbital make-up of the electronic states", "method": {"name": "r²SCAN, with Löwdin's projections of the states", "program": "our DFT code", "known_error": "In our tests on 61 crystals, our DFT code and VASP agreed within 0.05 eV on a centre and 1 point on a share nine times in ten, but another choice of orbitals often changes a share by 10 to 60% of itself, and typically moves a centre by 0.1 eV, or by 0.3 for an early metal's d and 0.7 for a metal's p."}, "notes": ["Our DFT code projects the states on free atoms' orbitals, made orthogonal by Löwdin's method, and our own script averages over energy, so counts and shares are approximate.", "A shell's centre is the mean energy of the middle 80% of its filled states, over all its element's atoms, and its marks are the means around their 10% and 90% points. Its count includes its share of the bonds, so a formally empty shell has one too.", "Energies are from the Fermi level, and states are counted down to −12 eV, or −17 for Ti 3d, Ga 4s and Ga 4p. A shell may have gaps between its marks, so its centre is a mean and needn't be a level. Weight in a distant band can pull a mark far out, and the centre too.", "Densities of states are of both spins, and are converged to about 5%, except beside narrow peaks and in dips. Those at the Fermi level are averaged over about 0.1 eV, so beside a steep edge they take in its tail.", "The rest of the states lies in shells that aren't named, such as most elements' outer s, or in no orbital, as between the atoms. Most metals' empty p shells aren't projected on, so their neighbours' counts and shares take in part of that weight."], "values": {"filled_shells": {"Ti 3d": {"electrons_per_atom": 2.8, "centre_eV": -1.77, "lower_mark_eV": -4.8, "upper_mark_eV": -0.3}, "Rh 4d": {"electrons_per_atom": 8.3, "centre_eV": -2.7, "lower_mark_eV": -4.3, "upper_mark_eV": -1.2}, "Ga 4s": {"electrons_per_atom": 1.1, "centre_eV": -7.2, "lower_mark_eV": -9.3, "upper_mark_eV": -3.3}, "Ga 4p": {"electrons_per_atom": 2.5, "centre_eV": -3.08, "lower_mark_eV": -6.8, "upper_mark_eV": -1.0}}, "states_at_the_fermi_level_per_eV_per_atom": 0.69, "mean_states_per_eV_per_atom_in_ranges_from_the_fermi_level": {"−1.5 to 0 eV": 0.72, "−0.3 to 0 eV": 0.51, "0 to 0.3 eV": 0.77, "0 to 1.5 eV": 0.96}, "shares_at_the_fermi_level_percent": {"Ti 3d": 68, "Rh 4d": 16, "Ga 4p": 9, "Ga 4s": 2, "the rest": 6}, "states_at_the_fermi_level_per_eV_per_atom_of_its_element": {"Ti 3d": 1.17, "Rh 4d": 0.57, "Ga 4s": 0.026, "Ga 4p": 0.15}}, "structure": {"cell": {"a": 6.426, "c": 3.727}, "sites": [["Ti", "4g", 0.1682, 0.6682, 0], ["Rh", "2b", 0, 0, 0.5], ["Ga", "4h", 0.3645, 0.8645, 0.5]], "relaxed_in": "r²SCAN", "starting_structure": "a calculated one from the Alexandria database"}, "ground_state": {"method": "r²SCAN", "program": "our DFT code", "energy_above_hull_meV_per_atom": 78, "magnetic_order": "none"}, "notes_on_the_results": {"notes": ["Within 1.5 eV of the Fermi level the density of states, per eV and atom and averaged over about 0.1 eV, is highest (1.48) at +1.35 eV. Within 1.5 eV of the Fermi level it is lowest (0.46) at −0.20 eV."]}, "run_times": {"this_property": ["Our DFT code, r²SCAN single point with density of states (10 atoms, 360 k-points, 1,800-point k-mesh for the density of states): 15 s on 16 vCPUs (Intel Xeon)."]}}